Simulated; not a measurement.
{"formula": "LaBiO4", "space_group": "C2/c", "property": "elastic stiffness", "method": {"name": "r²SCAN, from the stresses under strains of about 1% with the atoms relaxed, at 0 K", "program": "dft", "known_error": "In our tests of r²SCAN on semiconductors and insulators without moments, the bulk modulus was typically 6% from the measured one (167 crystals), and the shear modulus 4%, mostly too high (57)."}, "notes": ["The constants are the independent ones, in Voigt's notation, with x along a and y in the plane of a and b.", "The first three moduli are a polycrystal's, as Hill's means of Reuss's and Voigt's bounds, and they give the sound speeds and the Debye temperature. The hydrostatic bulk modulus is a single crystal's, in the limit of zero pressure. The minimum conductivity is Cahill's estimate of what vibrations alone would carry in the same solid fully disordered, at high temperature, and isn't the crystal's.", "An elastically stable crystal can still have unstable vibrations.", "The values leave out spin–orbit coupling.", "The remaining notes are on the crystal's structure and ground state.", "The gap in r²SCAN is typically 20 to 30% too narrow, by our tests."], "structure": {"cell": {"a": 7.433, "b": 11.573, "c": 5.334, "beta": 128.98}, "sites": [["La", "4e", 0, 0.1389, 0.25], ["Bi", "4e", 0, 0.5952, 0.25], ["O", "8f", 0.1592, 0.2881, 0.6629], ["O", "8f", 0.2305, 0.4706, 0.2214]], "relaxed_in": "r²SCAN", "starting_structure": "a calculated one from the Open Quantum Materials Database"}, "values": {"bulk_modulus_GPa": 122, "shear_modulus_GPa": 52.6, "young_modulus_GPa": 138, "poisson_ratio": 0.31, "elastically_stable": true, "elastic_constants_GPa": {"C11": 233, "C12": 68.6, "C13": 109, "C22": 166, "C23": 86.5, "C33": 191, "C44": 55.0, "C55": 59.8, "C66": 48.8, "C15": 7.0, "C25": -1.9, "C35": -22.8, "C46": -4.3}, "density_g_per_cm3": 7.67, "hydrostatic_bulk_modulus_GPa": 120, "bulk_modulus_bounds_GPa": [120, 124], "shear_modulus_bounds_GPa": [50.7, 54.4], "universal_anisotropy_index": 0.4, "bulk_over_shear_modulus": 2.32, "young_moduli_along_x_y_z_GPa": [162, 124, 109], "linear_compressibilities_along_x_y_z_per_TPa": [1.97, 3.96, 2.42], "longitudinal_sound_speed_km_per_s": 5.0, "transverse_sound_speed_km_per_s": 2.62, "mean_sound_speed_km_per_s": 2.93, "debye_temperature_K": 355, "minimum_lattice_thermal_conductivity_W_per_m_K": 0.94}, "ground_state": {"method": "r²SCAN", "program": "dft", "energy_above_hull_meV_per_atom": 18, "magnetic_order": "none"}, "notes_on_the_results": {"notes": ["The remaining notes are on the crystal's structure and ground state.", "The crystal lies 18 meV per atom above another structure of this formula, one from our own calculations in space group P2_1/c."]}, "run_times": {"this_property": ["r²SCAN relaxation in a fixed cell for the elastic constants, 9 runs (12 atoms, 120 k-points): from 9 s (3 steps) to 38 s (6 steps) on 16 vCPUs (AMD EPYC), summing to 4.0 min."]}}